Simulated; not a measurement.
{"title": "Ga(C₂H₅)₃(g) + H* → Ga(C₂H₅)₂* + C₂H₆(g), at a surface N adatom on H-covered InN(0001)-2×2 with N adatoms", "sort": "exchange with a surface group", "process": "epitaxy on InN from the vapour, or its doping, pretreatment or contamination", "equation": "Ga(C₂H₅)₃(g) + H* → Ga(C₂H₅)₂* + C₂H₆(g)", "surface": "H-covered InN(0001)-2×2 with N adatoms: the face that ends in In, with one adatom over a hollow and one rest atom in each 2×2 unit. Each dangling bond bears H. The site is a surface N atom. In the equation, * marks a group on the surface.", "molecules": ["triethylgallium"], "series": [{"series": "exchange with a surface group, as the crystal changes (reaction: Ga(C₂H₅)₃(g) + H* → Ga(C₂H₅)₂* + C₂H₆(g); face: (0001)-2×2 with N adatoms; cover of the other sites: H; at a surface N adatom)", "what_changes": "the crystal", "here": "InN"}, {"series": "exchange with a surface group, as the reaction changes (crystal: InN; face: (0001)-2×2 with N adatoms; cover of the other sites: H; at a surface N adatom)", "what_changes": "the reaction", "here": "Ga(C₂H₅)₃(g) + H* → Ga(C₂H₅)₂* + C₂H₆(g)"}, {"series": "exchange with a surface group, as the face changes (reaction: Ga(C₂H₅)₃(g) + H* → Ga(C₂H₅)₂* + C₂H₆(g); crystal: InN; cover of the other sites: H)", "what_changes": "the face", "here": "(0001)-2×2 with N adatoms, at a surface N adatom"}], "method": {"slab": "The slab has 8 atomic layers, and was built at the bulk's r²SCAN+rVV10 lattice constants. Its lowest two layers are held, as is the underside's ending of H on three dangling bonds in four and BF₃ on the fourth. The top's reconstruction and cover were chosen, and weren't tested against others. For this record DFT relaxed all but the 45 held atoms of the slab's 126 (In₄₈B₃N₅₁H₁₅F₉), in a periodic cell of 12.25 by 12.25 Å at 120° (1.30 nm²) that is 30 Å high.", "dft": "Plane-wave PAW DFT in our DFT code, with a cutoff of 570 eV (around which the plane waves fade out), a 2×2 mesh of k-points shifted from Γ by 0.5 and 0.5 of a step, Gaussian smearing of 0.02 eV and a dipole correction. Each gas is one molecule in a box, at the same cutoff. Structures were converged on r²SCAN+rVV10's own forces, to 0.03 eV/Å unless a doubt says otherwise, by our optimiser, in which a learned potential only chooses the next point. Each energy is then a single point with a search for lower electronic states, magnetic ones included. The values in HSE06-D3(BJ), rev-vdW-DF2 and RPBE are such single points on r²SCAN+rVV10's structures, and not those methods' own minima or saddles. RPBE has no dispersion term, so can put a state that dispersion binds, as it does a large adsorbed molecule, far too high.", "search": "Paths were searched with the potential PET-MAD (PET-MAD-S 1.6, learned from r²SCAN without spin), with D3(BJ) added. From 1 choice of reacting atoms it relaxed 164 poses with the bonds half made, tried to climb from 21 of them to saddles, and drove the bonds from 10 other starts, and found 27 paths, repeats included. 2 of the lowest paths were then tried in DFT. The record gives one that runs downhill from the gas if there is one, and otherwise the lowest, preferring those without side reactions. Each saddle has a negative curvature in DFT, and was followed down on both sides. A lower path, or another reaction altogether, may exist. Any barrier between the gas and the path's start wasn't searched for in DFT.", "zero_point_terms": "They are harmonic, from the vibrations of 19 atoms at and around the reacting bonds, with all the others held. Each is for r²SCAN+rVV10's own states, and needn't suit a method whose value is between others. None is given for a value whose free molecule isn't wholly among those atoms.", "warnings": "The optimiser's points go through the program's interface for dynamics, which can warn of a trajectory's energy whenever the search jumps to an unrelated structure. A real change of electronic state at a given structure shows against its single point, and is then listed as a doubt."}, "known_errors": ["This sort of step hasn't been checked against measurements. Where 17 of our saddles' energies from the gas were set against experiments, mostly for small molecules on silicon and metals, r²SCAN+rVV10 was off by 0.38 eV on average (70% of their mean size), and too low in 16. On the same structures the error was 0.30 eV (55%) in rev-vdW-DF2, 0.28 eV (51%) in RPBE.", "In 94 random steps of this kind, a second search with two to four times the tries found a path more than 0.1 eV lower, or one with no barrier, in 6, where barriers averaged 1.0 eV. Six slower ones hadn't ended, and neither search can find a mechanism that wasn't among its routes.", "On our structures, mostly of non-metals, VASP's single points repeated 133 of r²SCAN+rVV10's barriers to 0.008 eV on average (1% of their mean size), and 159 reaction energies to 0.012 eV (1%). A finer k-mesh moved such values by under 0.01 eV on average (under 1%), and by 0.17 eV at most.", "Energies are electronic ones, extrapolated to no smearing, with no zero-point, thermal or entropy terms and no spin–orbit coupling. They hold for this slab and coverage, and the slab's size wasn't varied for this case."], "doubts": ["Some of these results are doubtful; see the notes after them."], "reacting_bonds": {"site_and_mechanism": "the molecule's C atom bonds to the surface group's H atom, and the rest of the molecule stays on the surface", "bonds_to_form": ["C128–H125"], "bonds_to_break": ["Ga127–C128", "N119–H125"], "pairs_that_the_search_drew_together": ["Ga127–N119"]}, "outcome": "One saddle was found on the path.", "values": [{"quantity": "barrier, for a later part of the step", "definition": "The energy of the saddle less that of the path's start.", "eV": {"r²SCAN+rVV10": 1.67, "HSE06-D3(BJ)": 1.77, "rev-vdW-DF2": 1.58, "RPBE": 1.63}, "agreement": "The slab's 3 methods with dispersion span 0.19 eV, or 11% of r²SCAN+rVV10's value.", "zero_point_term_to_add_eV": {"r²SCAN+rVV10": -0.14}}, {"quantity": "saddle's energy from the gas, for a later part of the step", "definition": "The energy of the saddle less that of the reactants apart. It's negative where the saddle lies below the gas's level.", "eV": {"r²SCAN+rVV10": -0.65, "HSE06-D3(BJ)": -0.81, "rev-vdW-DF2": -0.4, "RPBE": 0.83}, "agreement": "The slab's 3 methods with dispersion agree on the sign, and span 0.41 eV, or 63% of r²SCAN+rVV10's value. RPBE, without dispersion, has the opposite sign to r²SCAN+rVV10."}, {"quantity": "reverse barrier, for a part of the step", "definition": "The energy of the saddle less that of the path's end.", "eV": {"r²SCAN+rVV10": 0.98, "HSE06-D3(BJ)": 0.95, "rev-vdW-DF2": 0.99, "RPBE": 1.09}, "agreement": "The slab's 3 methods with dispersion span 0.04 eV, or 4% of r²SCAN+rVV10's value.", "zero_point_term_to_add_eV": {"r²SCAN+rVV10": -0.14}}, {"quantity": "adsorption energy", "definition": "The energy of the adsorbed complex less that of the reactants apart. It's negative where the gas binds. The value includes a change of the surface's own, in which In6–N119 parted. Only places near the reacting sites were searched.", "eV": {"r²SCAN+rVV10": -1.65, "HSE06-D3(BJ)": -1.84, "rev-vdW-DF2": -1.26, "RPBE": 0.09}, "agreement": "The slab's 3 methods with dispersion agree on the sign, and span 0.58 eV, or 35% of r²SCAN+rVV10's value. RPBE, without dispersion, has the opposite sign to r²SCAN+rVV10."}, {"quantity": "reaction energy", "definition": "The energy of the products apart less that of the reactants apart. It's negative where the step releases energy. The surface after was relaxed from this path's end, and may not be in its lowest form.", "eV": {"r²SCAN+rVV10": -1.27, "HSE06-D3(BJ)": -1.36, "rev-vdW-DF2": -1.11, "RPBE": -0.46}, "agreement": "The slab's 3 methods with dispersion agree on the sign, and span 0.25 eV, or 20% of r²SCAN+rVV10's value. RPBE, without dispersion, has the same sign as r²SCAN+rVV10."}, {"quantity": "reaction energy before anything leaves", "definition": "The energy of the path's end less that of the reactants apart.", "eV": {"r²SCAN+rVV10": -1.64, "HSE06-D3(BJ)": -1.76, "rev-vdW-DF2": -1.39, "RPBE": -0.27}, "agreement": "The slab's 3 methods with dispersion agree on the sign, and span 0.37 eV, or 23% of r²SCAN+rVV10's value. RPBE, without dispersion, has the same sign as r²SCAN+rVV10."}, {"quantity": "desorption energy of what leaves", "definition": "The energy of the products apart less that of the path's end. It includes the surface's relaxation afterwards, and no barrier to it was searched for.", "eV": {"r²SCAN+rVV10": 0.36, "HSE06-D3(BJ)": 0.4, "rev-vdW-DF2": 0.29, "RPBE": -0.19}, "agreement": "The slab's 3 methods with dispersion agree on the sign, and span 0.11 eV, or 31% of r²SCAN+rVV10's value. RPBE, without dispersion, has the opposite sign to r²SCAN+rVV10.", "zero_point_term_to_add_eV": {"r²SCAN+rVV10": -0.02}}], "notes": ["No rate is given, since the barrier or the vibrations that were calculated don't support one."], "states": {"about": "All of these are r²SCAN+rVV10's, unless a key names another method. An atom's number is its place in the cell, and a bonded neighbour is any atom within about 1.3 times the sum of the covalent radii, which at a saddle can be a mere contact. Energies count from the surface before the step, with any arriving gas far away. An imaginary wavenumber is from DFT's curvature along a direction that the optimiser's model gave, so its size is a lower limit. Stiff vibrations are the harmonic ones above 1300 cm⁻¹, of the atoms around the reacting bonds alone. A slab's gap and edges are those of the whole thin slab at its k-points, surface states and underside included, so they aren't the material's own. Those points omit Γ, so they can overstate even the slab's gap, and serve only to compare states. Where a molecule has no bound empty level, its LUMO is a state of its box. The dipole is the whole cell's, and is positive where its positive end is on top.", "in_order": [{"state": "the surface before the step", "is": "a minimum", "lengths_Å": {"N119–H125": 1.02}, "stiff_vibrations_per_cm": [3474], "bonded_neighbours_Å": {"N119": "H125 1.02, In10 2.25, In7 2.26, In6 2.26", "H125": "N119 1.02"}, "bader_charges_e": {"N119": -1.35, "H125": 0.35}, "gap_eV": {"r²SCAN+rVV10": 1.17, "HSE06-D3(BJ)": 1.77}, "band_edges_from_the_vacuum_eV": {"r²SCAN+rVV10": {"highest_filled": -5.23, "lowest_empty": -4.07}, "HSE06-D3(BJ)": {"highest_filled": -5.61, "lowest_empty": -3.83}}, "dipole_e_Å": 1.78}, {"state": "the arriving gas", "is": "a molecule of GaC₆H₁₅", "lengths_Å": {"Ga127–C128": 1.97}, "bonded_neighbours_Å": {"Ga127": "C128 1.97, C135 1.97, C142 1.97", "C128": "H133 1.10, H134 1.10, C129 1.53, Ga127 1.97"}, "bader_charges_e": {"Ga127": 1.27, "C128": -0.36}, "homo_lumo_gap_eV": {"r²SCAN+rVV10": 4.67, "HSE06-D3(BJ)": 5.41}}, {"state": "the adsorbed complex", "is": "a minimum off the path, the lowest that was found with the gas whole, which may lie at another site", "energy_eV": -1.65, "lengths_Å": {"Ga127–C128": 2.0, "Ga127–N119": 1.99, "C135–In6": 2.55}, "bonded_neighbours_Å": {"In6": "N20 2.15, N17 2.15, N16 2.16, C135 2.55", "N119": "H125 1.03, Ga127 1.99, In7 2.24, In10 2.24", "Ga127": "N119 1.99, C128 2.00, C142 2.00, C135 2.09", "C128": "H133 1.09, H134 1.10, C129 1.53, Ga127 2.00", "C135": "H141 1.10, H140 1.10, C136 1.51, Ga127 2.09, In6 2.55"}, "bader_charges_e": {"In6": 1.5, "N119": -1.37, "Ga127": 1.38, "C128": -0.33, "C135": -0.4, "sum over the atoms from the gas": -0.05}, "gap_eV": {"r²SCAN+rVV10": 1.09, "HSE06-D3(BJ)": 1.73}, "dipole_e_Å": 1.47, "other_bonds_since_the_reactants": "In6–C135 formed, and In6–N119 parted"}, {"state": "the path's start", "is": "a minimum", "energy_eV": -2.32, "lengths_Å": {"C128–H125": 2.92, "Ga127–C128": 5.31, "N119–H125": 1.02, "Ga127–N119": 1.95}, "bonded_neighbours_Å": {"N119": "H125 1.02, Ga127 1.95, In6 2.24, In7 2.25", "H125": "N119 1.02", "Ga127": "H126 1.78, N119 1.95, C142 1.98, C135 1.98", "C128": "H133 1.10, H134 1.10, C129 1.52, In10 2.21"}, "bader_charges_e": {"N119": -1.42, "H125": 0.36, "Ga127": 1.35, "C128": -0.3, "sum over the atoms from the gas": 0.08}, "gap_eV": {"r²SCAN+rVV10": 1.21, "HSE06-D3(BJ)": 1.83}, "dipole_e_Å": 1.72, "other_bonds_since_the_reactants": "In10–C128 and H126–Ga127 formed, and In10–N119 parted"}, {"state": "the saddle", "is": "a saddle", "energy_eV": -0.65, "lengths_Å": {"C128–H125": 1.34, "Ga127–C128": 4.08, "N119–H125": 1.45, "Ga127–N119": 1.9}, "angles_deg": {"Ga127–C128–H125": 30, "N119–H125–C128": 168}, "imaginary_wavenumber_per_cm": 1298, "bonded_neighbours_Å": {"N119": "Ga127 1.90, In6 2.19, In7 2.20", "H125": "C128 1.34", "Ga127": "N119 1.90, C142 1.99, C135 1.99", "C128": "H133 1.10, H134 1.10, H125 1.34, C129 1.54, In10 2.45"}, "bader_charges_e": {"N119": -1.47, "H125": 0.32, "Ga127": 1.34, "C128": -0.34}, "gap_eV": {"r²SCAN+rVV10": 0.82, "HSE06-D3(BJ)": 1.44}, "dipole_e_Å": 1.67, "other_bonds_since_the_reactants": "In10–C128 formed, and In10–N119 parted"}, {"state": "the path's end", "is": "a minimum", "energy_eV": -1.64, "lengths_Å": {"C128–H125": 1.09, "Ga127–C128": 4.47, "N119–H125": 4.23, "Ga127–N119": 1.85}, "bonded_neighbours_Å": {"N119": "Ga127 1.85, In7 2.25, In6 2.26, In10 2.29", "H125": "C128 1.09", "Ga127": "N119 1.85, C142 1.98, C135 1.98", "C128": "H133 1.09, H134 1.09, H125 1.09, C129 1.52"}, "bader_charges_e": {"N119": -1.52, "H125": -0.02, "Ga127": 1.35, "C128": 0.04}, "gap_eV": {"r²SCAN+rVV10": 1.18, "HSE06-D3(BJ)": 1.79}, "dipole_e_Å": 1.94}, {"state": "the surface after the step", "is": "a minimum", "lengths_Å": {"Ga127–N119": 1.85}, "stiff_vibrations_per_cm": [1437, 1440, 3012, 3014, 3052, 3054], "bonded_neighbours_Å": {"N119": "Ga127 1.85, In7 2.26, In6 2.26, In10 2.29", "Ga127": "N119 1.85, C142 1.98, C135 1.98"}, "bader_charges_e": {"N119": -1.52, "Ga127": 1.35}, "gap_eV": {"r²SCAN+rVV10": 1.18, "HSE06-D3(BJ)": 1.78}, "band_edges_from_the_vacuum_eV": {"r²SCAN+rVV10": {"highest_filled": -5.12, "lowest_empty": -3.94}, "HSE06-D3(BJ)": {"highest_filled": -5.51, "lowest_empty": -3.73}}, "dipole_e_Å": 1.86}, {"state": "the leaving gas", "is": "a molecule of C₂H₆", "lengths_Å": {"C128–H125": 1.09}, "bonded_neighbours_Å": {"H125": "C128 1.09", "C128": "H125 1.09, H133 1.09, H134 1.09, C129 1.52"}, "bader_charges_e": {"H125": -0.02, "C128": 0.06}, "homo_lumo_gap_eV": {"r²SCAN+rVV10": 8.37, "HSE06-D3(BJ)": 8.77}}]}, "structures": {"about": "Positions in Å of the reacting groups and the atoms that hold them, with the vacuum along +z. The slab is periodic in its plane, so two bonded atoms may be printed a cell apart. The minima and saddles are r²SCAN+rVV10's.", "the path's start": "In6 3.94 3.62 17.30; In7 1.16 5.22 17.29; In10 4.11 7.13 17.48; N119 2.56 4.43 18.86; H125 2.97 5.14 19.47; H126 1.09 1.91 18.89; Ga127 1.77 3.09 20.04; C128 4.36 7.70 19.61; C129 3.68 6.99 20.77; H130 3.85 7.51 21.71; H131 2.60 6.92 20.63; H132 4.07 5.98 20.90; H133 5.45 7.71 19.75; H134 4.05 8.76 19.59; C135 3.15 1.89 20.81; C136 2.58 0.60 21.40; H137 3.37 -0.09 21.72; H138 1.95 0.80 22.27; H139 1.96 0.07 20.67; H140 3.86 1.66 20.00; H141 3.73 2.44 21.56; C142 0.06 3.72 20.80; C143 -0.80 2.60 21.40; H144 -1.79 2.96 21.72; H145 -0.97 1.80 20.67; H146 -0.32 2.15 22.27; H147 0.25 4.49 21.55; H148 -0.49 4.23 19.99", "the saddle": "In6 3.93 3.63 17.33; In7 1.18 5.22 17.33; In10 4.07 7.06 17.24; N119 2.73 4.72 18.81; H125 3.42 5.95 19.13; H126 1.17 2.02 18.95; Ga127 2.02 3.48 20.06; C128 4.01 7.02 19.68; C129 3.44 6.68 21.07; H130 3.79 7.38 21.83; H131 2.35 6.71 21.04; H132 3.73 5.67 21.36; H133 5.11 6.98 19.73; H134 3.72 8.06 19.48; C135 3.35 2.21 20.81; C136 2.80 0.89 21.32; H137 3.59 0.20 21.64; H138 2.14 1.04 22.18; H139 2.21 0.38 20.55; H140 4.09 2.03 20.01; H141 3.92 2.72 21.60; C142 0.25 4.00 20.82; C143 -0.61 2.84 21.33; H144 -1.60 3.18 21.66; H145 -0.76 2.09 20.55; H146 -0.14 2.34 22.17; H147 0.42 4.73 21.62; H148 -0.28 4.55 20.04", "the path's end": "In6 4.00 3.68 17.29; In7 1.19 5.31 17.29; In10 4.00 6.92 17.29; N119 3.04 5.28 18.56; H125 6.16 7.82 19.89; H126 1.03 1.80 19.07; Ga127 3.00 5.19 20.41; C128 5.79 8.68 20.45; C129 4.32 8.54 20.79; H130 3.94 9.40 21.35; H131 3.69 8.44 19.90; H132 4.14 7.65 21.41; H133 6.40 8.77 21.35; H134 5.97 9.58 19.85; C135 4.53 4.33 21.33; C136 5.13 3.18 20.53; H137 5.94 2.68 21.07; H138 4.38 2.41 20.29; H139 5.56 3.54 19.59; H140 5.30 5.09 21.51; H141 4.19 3.99 22.31; C142 1.35 5.80 21.33; C143 0.12 5.84 20.44; H144 -0.79 6.13 20.98; H145 0.24 6.57 19.63; H146 -0.09 4.86 19.98; H147 1.19 5.13 22.18; H148 1.54 6.79 21.76"}, "notes_on_the_results": {"doubts": ["At the path's start Ga127–C128 parted already. No saddle was located for that, and one may lie higher.", "The barrier counts from a well 0.67 eV below the whole adsorbed gas, in which a ligand has passed to the surface (In10–C128 formed). It isn't that of a direct exchange."]}, "run_times": ["relaxations with the learned potential PET-MAD and D3(BJ) (126 atoms): 28 s on 8 vCPUs (Intel Xeon).", "search for the step's paths with the learned potential PET-MAD and D3(BJ) (148 atoms): 9,937 s on 16 vCPUs (AMD EPYC).", "r²SCAN+rVV10 relaxation in our DFT code, with the learned potential PET-MAD choosing the steps, 5 runs (126 to 148 atoms): 95 to 323 s each on 16 vCPUs (AMD EPYC, Intel Xeon).", "r²SCAN+rVV10 single point in our DFT code, with a search for lower electronic states, 13 runs (126 to 148 atoms): 188 to 844 s each on 16 vCPUs (AMD EPYC, AMD EPYC 9755, Intel Xeon, Intel Xeon 6975P-C).", "r²SCAN+rVV10 relaxation of a molecule in our DFT code, with the learned potential PET-MAD choosing the steps, 2 runs (8 to 22 atoms): 30 to 243 s each on 8 vCPUs (Intel Xeon).", "r²SCAN+rVV10 single point of a molecule in our DFT code, with a search for lower electronic states, 2 runs (8 to 22 atoms): 36 to 58 s each on 8 vCPUs (AMD EPYC 9755, Intel Xeon).", "r²SCAN+rVV10 search for saddles and their ends in our DFT code, with the learned potential PET-MAD choosing the steps, 4 runs (148 atoms): 3,911 to 24,122 s each on 16 vCPUs (AMD EPYC, Intel Xeon).", "rev-vdW-DF2 single point of a molecule in our DFT code, with a search for lower electronic states, 2 runs (8 to 22 atoms): 13 to 54 s each on 8 vCPUs (AMD EPYC, AMD EPYC 9755).", "RPBE single point of a molecule in our DFT code, with a search for lower electronic states, 2 runs (8 to 22 atoms): 7 to 28 s each on 8 vCPUs (AMD EPYC, Intel Xeon).", "HSE06-D3(BJ) single point of a molecule in our DFT code, with a search for lower electronic states (22 atoms): 69 s on 16 vCPUs (Intel Xeon).", "HSE06-D3(BJ) single point of a molecule in our DFT code, with a search for lower electronic states (8 atoms): 15 s on 8 vCPUs (AMD EPYC).", "rev-vdW-DF2 single point in our DFT code, with a search for lower electronic states, 2 runs (126 to 148 atoms): 379 to 695 s each on 16 vCPUs (Intel Xeon).", "RPBE single point in our DFT code, with a search for lower electronic states, 2 runs (126 to 148 atoms): 162 to 300 s each on 16 vCPUs (AMD EPYC, Intel Xeon).", "HSE06-D3(BJ) single point in our DFT code, with a search for lower electronic states (126 atoms): 1,490 s on 16 vCPUs (AMD EPYC).", "rev-vdW-DF2 single points on 4 structures in our DFT code, with a search for lower electronic states (148 atoms): 3,425 s on 16 vCPUs (Intel Xeon).", "RPBE single points on 4 structures in our DFT code, with a search for lower electronic states (148 atoms): 1,089 s on 16 vCPUs (Intel Xeon).", "HSE06-D3(BJ) single points on 4 structures in our DFT code, with a search for lower electronic states (148 atoms): 138 s on one H100.", "r²SCAN+rVV10 force constants by finite differences in our DFT code, 6 runs (126 to 148 atoms): 1,414 to 8,896 s each on 16 vCPUs (AMD EPYC, Intel Xeon).", "r²SCAN+rVV10 force constants by finite differences in our DFT code, 2 runs (8 to 22 atoms): 113 to 1,940 s each on 8 vCPUs (AMD EPYC, Intel Xeon).", "HSE06-D3(BJ) single point in our DFT code, with a search for lower electronic states (148 atoms): 36 s on one H100."]}